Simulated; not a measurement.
{"what": "Modifying a surface, as before an etch: added Cl, on bare Rh(100)", "coverage": "24 Cl atoms in the cell, which is 20.9 per nm², or 3/2 for each (1×1) cell of the unreconstructed face", "series": "The coverage changes, through 1, 4, 8, 12, 16 and 24 in the cell.", "method": "Plane-wave PAW DFT in our DFT code, with a smooth cutoff centred on 570 eV, a Γ-centred 3×3 mesh, a dipole correction, and Gaussian smearing of 0.2 eV, extrapolated to zero. Slabs and gases were relaxed in r²SCAN+rVV10. RPBE and rev-vdW-DF2 are single points on the r²SCAN+rVV10 structures and lattice, and of those only rev-vdW-DF2 has dispersion. The cell keeps the untreated lattice, so a modified layer can be strained. Energies have no zero-point, thermal or spin–orbit terms, and none is a barrier. Each slab's energy had a search for lower electronic states, spin-polarised ones included. Each gas is the lowest of a few shapes, in each functional's own lowest spin, which needn't be the measured ground state.", "starting_surface": "Rh₈₀, over 114.8 Å². The slab was cut from the bulk crystal, with 5 atomic layers. The lowest 2 are held at the bulk's places.", "search": "Basin hopping with short anneals, on the learned potentials PET-MAD-XS and PET-MAD-S (1.6), which have no spin, tried 26,189 structures, with the added atoms on the surface, in its bonds and beneath it. From the lowest, 200 more were tried on another learned potential. The lowest structures on like materials, at a neighbouring coverage (after a further search) and with other added elements were also tried here, first on a learned potential. The structure shown was missed by this coverage's own search, and found by a further search from a neighbouring coverage's lowest. The surface's own atoms could move, but none was added or lost. A structure didn't count if a molecule had come off, if two like added atoms had bonded, if one lay among the held atoms, or if it stood over 6 Å above the starting top. DFT calculated 22 of them and relaxed 6, with PET-MAD-S choosing the optimiser's steps. DFT ranked them without spin, apart from the few that had a search for lower states, and then tried 19 of the others again with spin. The lowest in this cell needn't be the real surface's form, nor one that it can reach.", "known_errors": "This kind's check against measurements passed for structures, and missed for energies and levels. In r²SCAN+rVV10, 25 bond lengths of adatoms on metals, Si and Ge were off by a mean 1.3% (0.03 Å), and the commonest site was right in all 30 layers, though for I on Ni(100) the lowest structure was a rebuilt one, and not the measured overlayer. It overbound H, O, Cl and I on metals by a mean 12% of the bond to the free atom (0.41 eV in 14 cases, against a mark of 8%), and by 28% in the four with a halogen. On those 14, rev-vdW-DF2 erred by 12% and RPBE by 5%. They take the lowest calculated coverage, which can be below the measured one. In r²SCAN+rVV10, eight changes of a work function, ionisation energy or electron affinity were off by a mean 38% (0.51 eV, against a mark of 25%), and 11 of 12 measured signs were right. The largest error was 87% (2.6 eV), for O on diamond, where the search found a rebuilt layer that the real surface needn't have. Against nine measured enthalpies of reactions among main-group gases, the bare electronic energies were off by a mean 2% (0.16 eV) in r²SCAN+rVV10, 8% in RPBE, 5% in rev-vdW-DF2 and 2% in HSE06. Against four of tungsten's fluorides, which also lack spin–orbit coupling, r²SCAN+rVV10 overbound by a mean 7% (0.9 eV). Removal energies haven't been checked against measurements, and aren't etch rates. They can jump by several eV between coverages, with how well the hole heals. Of about 1,600 whose remaining atoms another calculation also reached, a fifth were over 10% lower with the rest in its lowest known form. RPBE's removal energies can be far below the others'. In one test each on Si, TiN and HfO₂, relaxing the slabs in RPBE at its own volume raised them by 1, 5 and 19% (up to 0.65 eV), which closed under a fifth of that difference. A second search, twice as hard and from another seed, ended over 0.05 eV a cell above or below the first in 3 of 78 plain overlayers, and in 33 of 76 rebuilt layers. Those 33 differed by a median 3% of the mean reaction energy (0.04 eV), and four by over 10%. On the same structures and one k-point, VASP differed from our DFT code by a mean 0.7% in both 173 reaction energies (0.01 eV) and 100 removal energies (0.03 eV). Lower structures can still have been missed. A rebuilt layer's shift of levels depends on the structure that its search ended in, which all the methods share. In 76 such layers a second search moved it by a mean 22% (0.24 eV) in r²SCAN+rVV10, and by up to 2 eV, with a change of sign. It moved 78 plain overlayers' shifts by a mean 4%, and seven of those by 0.05 to 0.5 eV.", "doubts": ["Some of these results are doubtful; see the notes after them."], "lowest_structure_in_r²SCAN+rVV10": "Back bonds broken in the cell: 37. Added atoms that lie beneath a neighbour: 10. Atoms other than H, N, O, S and halogens that lie over 1.2 Å from the starting places that they best match: 6 Rh (up to 6.2 Å; 5 lifted by over 1.5 Å, and at most 4.7).", "reaction_energies_eV (negative is downhill)": [{"reaction": "1/2 Cl₂(g) → Cl(surface)", "mean_from_the_starting_surface": {"r²SCAN+rVV10": -1.42, "RPBE": -0.73, "rev-vdW-DF2": -1.2}, "methods_on_its_sign": "they agree", "mean_from_16_to_24_in_the_cell": {"r²SCAN+rVV10": -0.9, "RPBE": -0.31, "rev-vdW-DF2": -0.72}}, {"reaction": "Cl(g) → Cl(surface)", "mean_from_the_starting_surface": {"r²SCAN+rVV10": -2.73, "RPBE": -2.02, "rev-vdW-DF2": -2.61}, "methods_on_its_sign": "they agree"}, {"reaction": "HCl(g) → Cl(surface) + 1/2 H₂(g)", "mean_from_the_starting_surface": {"r²SCAN+rVV10": -0.46, "RPBE": 0.18, "rev-vdW-DF2": -0.34}, "methods_on_its_sign": "they disagree, though the two with dispersion agree"}], "taking_off_an_atom": {"about": "The energy to take one atom of the surface into the gas, alone or with ligands from within 5 Å. PET-MAD-S ranked up to 12 unlike atoms that have enough within that reach, mostly with only their own and the nearest others, and DFT relaxed what the easiest of those left behind. That had no further search, so each value is an upper bound on its reaction's energy in this cell. A lone atom was taken from a modified site. Bonds and moves are net changes, since a like atom can drop into the hole. Only these products were tried.", "from_this_surface": [{"leaves_as": "RhCl₂(g)", "its_unpaired_electrons_in_r²SCAN+rVV10": 3, "energy_eV": {"r²SCAN+rVV10": 3.92, "RPBE": 1.91, "rev-vdW-DF2": 3.74}, "methods_on_the_sign": "they agree", "bonds_cut": {"Rh–Cl": 4}, "its_ligands": "It had 2 of its 2 ligands already.", "atoms_tried": 5, "largest_move_of_the_rest_Å": 0.24, "doubts": ["Some of these results are doubtful; see the notes after them."], "notes_on_the_results": {"doubts": ["It's magnetic in r²SCAN+rVV10 (12.9 μB over all atoms) but hardly or not at all in RPBE, so that may be r²SCAN's known excess of magnetism.", "In RPBE the program warned of: unconfirmed state.", "In rev-vdW-DF2 the program warned of: unconfirmed state."]}}, {"leaves_as": "RhCl₃(g)", "its_unpaired_electrons_in_r²SCAN+rVV10": 2, "energy_eV": {"r²SCAN+rVV10": 3.65, "RPBE": 1.5, "rev-vdW-DF2": 3.52}, "methods_on_the_sign": "they agree", "bonds_cut": {"Rh–Cl": 4}, "its_ligands": "It had 3 of its 3 ligands already.", "atoms_tried": 5, "largest_move_of_the_rest_Å": 0.44, "doubts": ["Some of these results are doubtful; see the notes after them."], "notes_on_the_results": {"doubts": ["It's magnetic in r²SCAN+rVV10 (12.1 μB over all atoms) but hardly or not at all in RPBE, so that may be r²SCAN's known excess of magnetism.", "In RPBE the program warned of: unconfirmed state.", "In rev-vdW-DF2 the program warned of: unconfirmed state."]}}], "from_the_starting_surface": [{"leaves_as": "Rh(g)", "its_unpaired_electrons_in_r²SCAN+rVV10": 3, "energy_eV": {"r²SCAN+rVV10": 6.48, "RPBE": 5.55, "rev-vdW-DF2": 6.83}, "methods_on_the_sign": "they agree", "bonds_cut": {"Rh–Rh": 8}, "atoms_tried": 1, "largest_move_of_the_rest_Å": 0.04, "doubts": ["Some of these results are doubtful; see the notes after them."], "notes_on_the_results": {"doubts": ["In r²SCAN+rVV10 the program warned of: unconfirmed nonmagnetic state."]}}]}, "the_modified_layer": {"about": "All in r²SCAN+rVV10, as means over each group. For the surface's own atoms, two numbers are the values before and after the modification. Bonds are judged by distance. A back bond joins two of the starting surface's atoms, other than H and terminal groups, and counts as broken once it's 25% longer or another atom has gone into it. ICOHP (more negative for a stronger covalent bond, and not a bond energy) and the bond order ICOBI come from our DFT code's own, still provisional projection, and compare only between bonds of the same elements. Bader's charges are left out where their basins are in doubt. Löwdin's depend on the projection, and show only trends.", "added_atoms": [{"atoms": "8 Cl, bonded to 2 Rh", "height_over_those_Å": 1.15, "Bader_charge_e": -0.34, "Löwdin_charge_e": -0.18, "Cl–Rh": {"length_Å": 2.339, "range_Å": [2.29, 2.41], "ICOHP_eV": -2.62, "ICOBI": 0.44}}, {"atoms": "5 Cl, bonded to 3 Rh, with at least one of those over 0.6 Å above it", "height_over_those_Å": 0.26, "Bader_charge_e": -0.38, "Löwdin_charge_e": -0.15, "Cl–Rh": {"length_Å": 2.399, "range_Å": [2.34, 2.55], "ICOHP_eV": -2.1, "ICOBI": 0.3}}, {"atoms": "4 Cl, bonded to 2 Rh, with at least one of those over 0.6 Å above it", "height_over_those_Å": 0.36, "Bader_charge_e": -0.39, "Löwdin_charge_e": -0.24, "Cl–Rh": {"length_Å": 2.357, "range_Å": [2.31, 2.45], "ICOHP_eV": -2.46, "ICOBI": 0.37}}, {"atoms": "3 Cl, bonded to 4 Rh", "height_over_those_Å": 1.06, "Bader_charge_e": -0.4, "Löwdin_charge_e": -0.18, "Cl–Rh": {"length_Å": 2.552, "range_Å": [2.32, 2.76], "ICOHP_eV": -1.34, "ICOBI": 0.19}}, {"atoms": "2 Cl, bonded to 1 Rh", "height_over_those_Å": 1.44, "Bader_charge_e": -0.37, "Löwdin_charge_e": -0.31, "Cl–Rh": {"length_Å": 2.277, "ICOHP_eV": -3.24, "ICOBI": 0.63}}, {"atoms": "1 Cl, bonded to 1 Rh, with at least one of those over 0.6 Å above it", "height_over_those_Å": -1.09, "Bader_charge_e": -0.4, "Löwdin_charge_e": -0.33, "Cl–Rh": {"length_Å": 2.269, "ICOHP_eV": -3.23, "ICOBI": 0.58}}, {"atoms": "1 Cl, bonded to 3 Rh", "height_over_those_Å": 1.24, "Bader_charge_e": -0.34, "Löwdin_charge_e": -0.05, "Cl–Rh": {"length_Å": 2.377, "range_Å": [2.29, 2.46], "ICOHP_eV": -2.09, "ICOBI": 0.29}}], "lowest_and_highest_added_atom_over_the_starting_top_Å": [0.09, 5.49], "mean_distance_to_the_nearest_like_added_atom_Å": {"Cl": 3.15}, "the_surface's_atoms": [{"atoms": "12 Rh, bonded to 1 Cl of the added atoms", "rise_Å": -0.01, "Bader_charge_e": [0.02, 0.13], "change_of_Löwdin_charge_e": 0.07, "back_bonds_an_atom": {"before": 10.7, "kept": 9.1, "broken": 1.6}, "kept_back_bonds": {"to": "Rh", "length_Å": [2.666, 2.678], "ICOHP_eV": [-1.22, -1.21], "ICOBI": [0.224, 0.23]}}, {"atoms": "5 Rh, bonded to 2 Cl of the added atoms", "rise_Å": 0.11, "Bader_charge_e": [-0.02, 0.23], "change_of_Löwdin_charge_e": 0.15, "back_bonds_an_atom": {"before": 8.8, "kept": 7.2, "broken": 1.6}, "kept_back_bonds": {"to": "Rh", "length_Å": [2.653, 2.699], "ICOHP_eV": [-1.28, -1.2], "ICOBI": [0.249, 0.247]}}, {"atoms": "2 Rh, bonded to 3 Cl of the added atoms", "rise_Å": 0.24, "Bader_charge_e": [-0.04, 0.35], "change_of_Löwdin_charge_e": 0.23, "back_bonds_an_atom": {"before": 8.0, "kept": 5.5, "broken": 2.5}, "kept_back_bonds": {"to": "Rh", "length_Å": [2.647, 2.771], "ICOHP_eV": [-1.32, -1.14], "ICOBI": [0.266, 0.248]}}, {"atoms": "1 lifted Rh, bonded to 5 Cl of the added atoms", "rise_Å": 4.74, "Bader_charge_e": [-0.04, 0.89], "change_of_Löwdin_charge_e": 0.59, "size_of_the_Hirshfeld_moment_μB": [0, 0.67], "back_bonds_an_atom": {"before": 8.0, "kept": 0.0, "broken": 8.0}}, {"atoms": "4 lifted Rh, bonded to 6 Cl of the added atoms", "rise_Å": 3.78, "Bader_charge_e": [-0.04, 0.99], "change_of_Löwdin_charge_e": 0.63, "back_bonds_an_atom": {"before": 8.0, "kept": 0.0, "broken": 8.0}}], "broken_back_bonds_in_the_cell": 37, "the_cell's_net_and_summed_absolute_moments_μB": {"after": [-9.58, 12.5], "note": "9.8 of that last sum lies on the held atoms at the slab's back, and not in the modified layer."}}, "levels_eV": {"work_function_before_and_after": {"r²SCAN+rVV10": [5.2, 6.61], "RPBE": [4.92, 6.27], "rev-vdW-DF2": [5.38, 6.53]}, "its_change": {"r²SCAN+rVV10": 1.41, "RPBE": 1.34, "rev-vdW-DF2": 1.15}}, "other_structures": {"others_that_r²SCAN+rVV10_relaxed_to_within_0.01_to_0.2_eV_a_cell": 1, "some_with_other_sites_or_bonds (which needn't be the next lowest)": [{"r²SCAN+rVV10_energy_above_this_one_eV_a_cell": 0.04, "added_atoms": "8 Cl bonded to 2 Rh; 5 Cl bonded to 3 Rh, with at least one of those over 0.6 Å above it; 4 Cl bonded to 2 Rh, with at least one of those over 0.6 Å above it; 3 Cl bonded to 1 Rh; 1 Cl bonded to 3 Rh; 1 Cl bonded to 4 Rh; 1 Cl bonded to 4 Rh, with at least one of those over 0.6 Å above it; 1 Cl bonded to 5 Rh. Broken bonds of the surface's own: 36."}, {"r²SCAN+rVV10_energy_above_this_one_eV_a_cell": 0.57, "added_atoms": "10 Cl bonded to 3 Rh, with at least one of those over 0.6 Å above it; 6 Cl bonded to 1 Rh; 6 Cl bonded to 2 Rh; 2 Cl bonded to 2 Rh, with at least one of those over 0.6 Å above it. Broken bonds of the surface's own: 44."}]}, "structure": {"about": "Relaxed in r²SCAN+rVV10, in Cartesian Å, and without its 32 deepest atoms.", "cell": [[10.714, 0.0, 0.0], [0.0, 10.714, 0.0], [0.0, 0.0, 27.0]], "added": ["Cl 7.50 6.49 15.00", "Cl 4.57 5.06 14.98", "Cl 4.54 8.25 14.75", "Cl 1.92 2.91 14.65", "Cl 9.81 4.41 14.61", "Cl 1.78 10.05 14.57", "Cl 1.39 6.76 14.47", "Cl 9.79 1.31 14.40", "Cl 9.37 8.94 14.38", "Cl 6.47 4.65 12.48", "Cl 6.70 8.11 12.21", "Cl 3.74 6.60 12.11", "Cl 1.30 1.24 11.99", "Cl 3.93 9.88 11.98", "Cl 1.36 4.50 11.91", "Cl 9.37 6.33 11.85", "Cl 0.94 8.59 11.78", "Cl 9.10 2.95 11.57", "Cl 8.96 10.48 11.53", "Cl 3.78 4.51 9.77", "Cl 3.61 1.42 9.73", "Cl 6.43 10.29 9.72", "Cl 6.79 5.72 9.65", "Cl 6.61 2.65 9.60"], "others": ["Rh 9.74 6.68 14.25", "Rh 5.67 6.48 13.57", "Rh 2.73 8.35 13.30", "Rh 0.18 2.97 13.18", "Rh 10.70 10.32 13.11", "Rh 6.68 7.99 9.86", "Rh 3.94 6.95 9.73", "Rh 3.91 9.44 9.65", "Rh 1.25 1.34 9.65", "Rh 9.46 1.34 9.63", "Rh 1.35 4.09 9.62", "Rh 9.44 6.72 9.57", "Rh 9.55 4.08 9.55", "Rh 1.35 9.38 9.54", "Rh 9.40 9.29 9.52", "Rh 1.33 6.73 9.47", "Rh 8.06 2.67 7.74", "Rh 8.04 10.71 7.72", "Rh 10.68 0.02 7.69", "Rh 10.70 2.66 7.69", "Rh 5.32 8.05 7.69", "Rh 8.08 5.35 7.68", "Rh 8.04 8.03 7.67", "Rh 5.35 5.37 7.67", "Rh 0.01 5.35 7.67", "Rh 2.65 2.67 7.66", "Rh 2.69 8.04 7.66", "Rh 2.67 5.40 7.66", "Rh 2.63 10.67 7.65", "Rh 10.70 8.05 7.65", "Rh 5.33 0.00 7.62", "Rh 5.33 2.67 7.62", "Rh 4.03 4.03 5.81", "Rh 6.69 6.70 5.81", "Rh 1.34 4.01 5.80", "Rh 4.02 1.33 5.80", "Rh 6.70 9.36 5.79", "Rh 1.32 1.34 5.79", "Rh 9.37 4.02 5.79", "Rh 6.70 4.03 5.79", "Rh 6.70 1.32 5.79", "Rh 9.35 1.33 5.79", "Rh 1.33 9.38 5.77", "Rh 9.38 9.38 5.77", "Rh 4.01 6.70 5.77", "Rh 4.00 9.37 5.77", "Rh 9.39 6.70 5.77", "Rh 1.35 6.69 5.76"]}, "notes_on_the_results": {"doubts": ["It's magnetic in r²SCAN+rVV10 (12.5 μB over all atoms) but hardly or not at all in RPBE, so that may be r²SCAN's known excess of magnetism.", "In RPBE the program warned of: unconfirmed state.", "Of the starting surface: In r²SCAN+rVV10 the program warned of: unconfirmed nonmagnetic state."]}, "run_times": ["r²SCAN+rVV10 relaxation of the starting surface in our DFT code, with other functionals' single points (80 atoms): 3,024 s on 16 vCPUs (AMD EPYC).", "r²SCAN+rVV10 relaxations of a gas in our DFT code, with other functionals' single points, 7 runs (1 to 4 atoms): 29 to 3,196 s each on 8 vCPUs (AMD EPYC, AMD EPYC 9755).", "relaxations with the treatment undone, on the learned potential PET-MAD-S (1.6): 24 s on 32 vCPUs (Intel Xeon 6975P-C).", "r²SCAN+rVV10 relaxations of the surfaces that products leave behind, in our DFT code, with other functionals' single points, 2 runs (79 to 100 atoms): 1,570 to 13,513 s each on 32 vCPUs (AMD EPYC, Intel Xeon 6975P-C).", "basin hopping on the learned potentials PET-MAD-XS and PET-MAD-S (1.6), 3 runs (104 atoms): 2,200 to 3,898 s each on 16 vCPUs (AMD EPYC, Intel Xeon).", "random changes to structures, with no calculation: 7 s on 4 vCPUs (Intel Xeon).", "relaxations with a learned potential, and not DFT, 4 runs (104 atoms): 2 to 20 s each on one shared H100.", "r²SCAN+rVV10 relaxations of a coverage's candidates in our DFT code, with other functionals' single points, 4 runs (104 atoms): 4,556 to 12,622 s each on 32 vCPUs (AMD EPYC, Intel Xeon, Intel Xeon 6975P-C).", "a look for atoms to remove, on the learned potential PET-MAD-S (1.6): 35 s on 32 vCPUs (AMD EPYC 9755)."]}